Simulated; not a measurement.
{"formula": "LiPbAuSe2", "space_group": "P2/c", "property": "spin–orbit splittings at the band edges", "method": {"name": "r²SCAN with spin–orbit coupling", "program": "dft", "known_error": "In our tests on 11 semiconductors with no atom heavier than tellurium, r²SCAN's split-off energies were typically 5% under the measured ones (in Carrier and Wei, arXiv:cond-mat/0403409), while its gaps are usually too narrow, and its spin splittings have had only one test against measurement (Sakano et al., arXiv:1205.3005)."}, "notes": ["The bands, and so the gap, were made self-consistent with spin–orbit coupling, with no atom moved.", "The crystal has an inversion, which with time reversal keeps every level twofold, so no band's spins are split.", "Coordinates of k are in the reciprocal axes of the conventional cell.", "The remaining notes are on the crystal's structure and ground state.", "Without spin–orbit coupling, the gap in r²SCAN+rVV10 of a compound of Pb, Bi or Po can be far wider than the real one, as it is in PbTe and Bi₂Te₃.", "With spin–orbit coupling a gap in r²SCAN+rVV10 is usually too narrow, so it needn't be nearer the real one than the gap without."], "structure": {"cell": {"a": 7.103, "b": 4.722, "c": 7.427, "beta": 101.63}, "sites": [["Li", "2e", 0, 0.4854, 0.25], ["Pb", "2f", 0.5, 0.8655, 0.25], ["Au", "2a", 0, 0, 0], ["Se", "4g", 0.2688, 0.3233, 0.0385]], "relaxed_in": "r²SCAN+rVV10", "starting_structure": "a calculated one from the Alexandria database"}, "values": {"r²SCAN_gap_without_the_coupling_eV": 0.73, "r²SCAN_gap_with_the_coupling_eV": 0.52, "valence_top_at": "zone-boundary point k = (0, 0.5, 0)", "conduction_bottom_at": "Γ", "valence_spin_splitting_meV": 0, "valence_spin_splitting_coefficient_α_eV_Å": 0, "conduction_spin_splitting_meV": 0, "conduction_spin_splitting_coefficient_α_eV_Å": 0}, "ground_state": {"method": "r²SCAN+rVV10", "program": "dft", "energy_above_hull_meV_per_atom": 67, "magnetic_order": "none"}, "notes_on_the_results": {"notes": ["Without the coupling, neither edge is a threefold level that lies clear of the other bands, so no split-off energy is given."]}, "run_times": {"this_property": ["r²SCAN single point, 2 runs (10 atoms): 6 s (36 k-points) and 11 s (150 k-points) on 4 vCPUs (AMD EPYC).", "r²SCAN single point with band energies (10 atoms, 120 k-points, bands at 165 k-points): 6 s on 16 vCPUs (AMD EPYC).", "r²SCAN single point with band energies (10 atoms, 120 k-points, bands at 10 k-points): 9 s on 4 vCPUs (AMD EPYC).", "r²SCAN+SOC single point with band energies (10 atoms, 60 k-points, with a search for the band edges over many further k-points): 42 s on 16 vCPUs (Intel Xeon).", "Together these used 15 vCPU-minutes."]}}